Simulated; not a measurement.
{"molecule": "MoCl5(OSiMe3)", "what": "The cross section and rate for the ionisation of pentachloro(trimethylsiloxo)molybdenum by electrons, with its polarisability, in the gas", "formula": "C3H9Cl5MoOSi", "ligands": {"OSiMe3": "trimethylsiloxo"}, "about": "Each species is calculated as one molecule in vacuum, in its lowest form found. Molecules are chosen to fill series, and some have never been made.", "series": ["The ions of MoCl5X, in the gas"], "method": {"structure": "The lowest form found of the neutral, a singlet, from starts that the learned potential OrbMol-v2 proposed. It was relaxed in ωB97X-D3(BJ), in PySCF.", "cross_section": "The binary-encounter-Bethe (BEB) model of Kim and Rudd (Phys. Rev. A 50, 3954), a formula with no fitted constant, on the binding and kinetic energies of Hartree–Fock orbitals from PySCF 2.15.1. Those are in def2-TZVP. The level with the largest share (91%) of the orbital that ωB97X-D3(BJ)'s ion lacks is moved to ωB97M-V's vertical ionisation energy, as is any that lies above that, and the others keep Hartree–Fock's energies, which are often too deep. The rates depend strongly on those levels, so they're rougher than the peak. It's the total over all the ions that a collision gives, but leaves out excitation followed by autoionisation. Orbitals of like energies are listed together. Atoms beyond Ne have that basis uncontracted, and SBKJC core potentials, after Huo and Kim (Chem. Phys. Lett. 319, 576). Ionisation from those cores is left out.", "on_G₀W₀'s_levels": "The same sum, on ωB97X-D3(BJ)'s orbitals in that basis, with their binding energies from PySCF's G₀W₀ (density-fitted, by analytic continuation), and with no level moved. Each estimates a band of the photoelectron spectrum, without spin–orbit coupling, though beyond about 20 eV a real band often breaks up into satellites. Levels that DFT puts deeper than 40 eV only keep DFT's energies, and are marked so. A level's make-up is Löwdin's, in the free atoms' orbitals.", "dipole_and_polarisability": "ωB97M-V without its VV10 term, in PySCF, with all electrons in x2c-TZVPPall and diffuse functions. The polarisability is the electronic part alone, from the dipole in small static fields."}, "checks_against_measurements": ["On 1 measured peak cross section of a transition metal's compound, BEB on Hartree–Fock's levels is off by 0.30 Å² (2.0%), but that is too few to judge. BEB on G₀W₀'s levels is off by 9.7%.", "The rates, and the cross sections away from the peak, aren't checked.", "On 23 measured first photoelectron bands of transition metals' compounds (mostly closed shells), G₀W₀ is off by a mean of 0.25 eV (2.6%) and at most 0.7 eV, which passes the limit of 5% that was set beforehand. Their deeper levels aren't checked.", "On 16 measured polarisabilities (of hydrides, halides, three metallocenes and OsO4), ωB97M-V is off by a mean of 0.31 Å³ (3.6%), which passes the limit of 6% that was set beforehand, as do its trends. It had no case like this one, so this counts as unchecked."], "vertical_ionisation_energy_eV": {"ωB97M-V": 10.3, "PBE0-D3(BJ)": 9.96, "r²SCAN-D4": 9.66, "B2GP-PLYP-D3(BJ)": 10.09}, "Hartree–Fock_orbitals_[binding_eV,kinetic_eV,electrons]": [[11.7, 26.4, 6, "moved to the ionisation energy"], [12.3, 27.4, 4], [12.5, 30.2, 4], [12.7, 24.5, 2], [12.8, 27.0, 2], [13.3, 28.1, 4], [14.6, 26.5, 6], [15.3, 26.5, 6], [15.5, 24.3, 2], [15.8, 26.1, 4], [16.1, 24.8, 4], [16.8, 25.9, 2], [16.8, 31.8, 2], [17.9, 45.5, 4], [21.2, 50.4, 2], [25.9, 33.1, 4], [27.1, 29.5, 2], [29.5, 16.2, 8], [30.3, 14.4, 2], [37.4, 76.5, 2], [57.7, 51.2, 6], [89.6, 33.6, 2], [305.5, 435.9, 6], [561.9, 794.4, 2]], "BEB_cross_section_Å²": {"12 eV": 0.709, "15 eV": 3.48, "20 eV": 10.8, "30 eV": 21.2, "50 eV": 29.8, "70 eV": 31.6, "100 eV": 30.7, "200 eV": 24.2, "500 eV": 14.1, "1000 eV": 8.52}, "its_peak": {"eV": 74, "Å²": 31.6}, "BEB_rate_coefficient_for_Maxwellian_electrons_m³_per_s": {"kT = 2 eV": {"value": 5.4e-16, "with_the_methods'_highest_and_lowest_ionisation_energies": [5.4e-16, 7.1e-16]}, "kT = 3 eV": {"value": 5.1e-15, "with_the_methods'_highest_and_lowest_ionisation_energies": [5.1e-15, 6e-15]}, "kT = 5 eV": {"value": 3.7e-14, "with_the_methods'_highest_and_lowest_ionisation_energies": [3.7e-14, 4.1e-14]}, "kT = 10 eV": {"value": 2.1e-13, "with_the_methods'_highest_and_lowest_ionisation_energies": [2.1e-13, 2.2e-13]}}, "on_G₀W₀'s_levels": {"G₀W₀_levels_[binding_eV,kinetic_eV,electrons,make-up]": [[10.5, 26.7, 6, "99% Cl 3p"], [11.1, 27.1, 4, "94% Cl 3p"], [11.4, 25.3, 2, "96% Cl 3p"], [11.4, 31.7, 2, "45% Cl 3p, 33% C 2p"], [11.4, 33.0, 2, "40% C 2p, 34% Cl 3p"], [11.5, 28.5, 2, "75% Cl 3p"], [12.1, 28.8, 4, "60% Cl 3p, 20% C 2p"], [12.9, 27.8, 6, "77% Cl 3p"], [13.9, 25.9, 2, "55% Cl 3p, 31% Mo 4d"], [14.3, 27.6, 8, "50% C 2p, 30% H 1s"], [14.5, 25.8, 2, "59% Cl 3p"], [14.5, 33.4, 2, "54% Cl 3p, 36% Mo 4d"], [14.9, 25.6, 4, "56% C 2p, 31% H 1s"], [15.4, 43.8, 4, "50% O 2p, 24% Mo 4d"], [15.5, 25.5, 2, "52% C 2p"], [18.2, 49.3, 2, "54% O 2p"], [22.8, 33.9, 4, "52% C 2s, 36% H 1s"], [23.7, 30.0, 2, "47% C 2s, 31% H 1s"], [24.4, 16.3, 8, "92% Cl 3s"], [25.1, 14.6, 2, "79% Cl 3s"], [30.7, 77.0, 2, "76% O 2s"], [50.6, 50.8, 6, "97% Mo 4p", "DFT's"], [77.9, 33.6, 2, "97% Mo 4s", "DFT's"], [279.6, 435.5, 6, "99% C 1s", "DFT's"], [525.2, 793.8, 2, "100% O 1s", "DFT's"]], "BEB_cross_section_Å²": {"12 eV": 1.03, "15 eV": 5.39, "20 eV": 14.4, "30 eV": 26.3, "50 eV": 35.4, "70 eV": 36.9, "100 eV": 35.5, "200 eV": 27.6, "500 eV": 15.9, "1000 eV": 9.56}, "its_peak": {"eV": 70, "Å²": 36.9}, "BEB_rate_coefficient_for_Maxwellian_electrons_m³_per_s": {"kT = 2 eV": 7.8e-16, "kT = 3 eV": 7.2e-15, "kT = 5 eV": 5e-14, "kT = 10 eV": 2.6e-13}, "agreement": "Its first level, at 10.46 eV, is 1% above ωB97M-V's vertical ionisation energy without its spin–orbit shift. Its peak is 17% above that on Hartree–Fock's levels, and its rate at kT = 3 eV is 40% above theirs."}, "in_ωB97M-V": {"dipole_moment_D": 5.66, "mean_polarisability_Å³": 29.7}, "atoms_in_ωB97X-D3(BJ)_Å": "Mo 0.000 0.000 0.000; Cl -0.626 -2.062 -0.877; Cl -2.144 0.627 -0.499; Cl 0.491 2.053 0.833; Cl -0.713 -0.625 2.083; Cl 0.644 0.733 -2.070; C 4.270 -1.133 1.020; Si 2.793 -1.959 0.263; C 3.021 -2.386 -1.524; C 2.099 -3.326 1.300; O 1.586 -0.726 0.280; H 4.049 -0.796 2.045; H 5.120 -1.832 1.065; H 4.578 -0.258 0.426; H 3.313 -1.498 -2.105; H 2.092 -2.790 -1.951; H 3.814 -3.144 -1.631; H 1.178 -3.728 0.853; H 2.833 -4.144 1.385; H 1.863 -2.967 2.314", "run_times": ["ωB97X-D3(BJ) relaxations of a neutral species, with its vibrations, and its single points in four functionals and with spin–orbit coupling, and its ions at that structure, its Hartree–Fock orbitals and its dipole in small fields, in PySCF (20 atoms): 2,408 s on 16 vCPUs (AMD EPYC).", "ωB97X-D3(BJ) single points of a neutral and its cation, with the neutral's Hartree–Fock orbitals and G0W0 levels, in PySCF (20 atoms): 444 s on 16 vCPUs (Intel Xeon)."]}